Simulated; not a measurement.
{"formula": "Ag2AlGeTe4", "space_group": "Pmn2_1", "property": "Bader charges", "method": {"name": "r²SCAN+rVV10, with Bader's analysis of the density", "program": "our DFT code", "known_error": "In our tests on over 100 crystals, our DFT code's and VASP's mean charges of an element differed by 0.01 e in the median, and by about 0.3 e at most, in perchlorates, where our DFT code's match a calculation with all the electrons."}, "notes": ["A Bader charge is not an oxidation state: in a salt it's usually smaller, and in an alloy it also counts how the atoms share the space.", "Our own script averages the atoms' charges, and gives any maximum of the density on a bond between two like atoms of a non-metal or metalloid to those atoms.", "Electrons between the atoms, as in an electride, count as an atom's unless the density has a maximum there.", "The values leave out spin–orbit coupling."], "values": {"mean_charges_e": {"Ag": 0.14, "Al": 1.97, "Ge": 0.46, "Te": -0.68}, "mean_basin_volumes_Å3": {"Ag": 25.1, "Al": 8.7, "Ge": 23.4, "Te": 41.5}}, "structure": {"cell": {"a": 8.956, "b": 7.656, "c": 7.248}, "sites": [["Ag", "4b", 0.2498, 0.185, 0], ["Al", "2a", 0, 0.6585, 0.0132], ["Ge", "2a", 0, 0.3278, 0.523], ["Te", "2a", 0, 0.3431, 0.1469], ["Te", "2a", 0, 0.6584, 0.6498], ["Te", "4b", 0.2337, 0.8368, 0.123]], "relaxed_in": "r²SCAN+rVV10", "starting_structure": "a calculated one from the Alexandria database"}, "ground_state": {"method": "r²SCAN+rVV10", "program": "our DFT code", "energy_above_hull_meV_per_atom": 71, "magnetic_order": "none"}, "run_times": {"this_property": ["Our DFT code, r²SCAN+rVV10 single point with Bader charges (16 atoms, 200 k-points): 46 s on 16 vCPUs (AMD EPYC)."]}}